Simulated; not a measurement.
{"material": "amorphous SiO₂/largely crystalline HfO₂ with an oxide layer of 50% Cs and 50% Nb", "family": "dipole layers between amorphous silica and largely crystalline hafnia", "design": {"dopant": "Cs", "codopant": "Nb", "share": 50}, "added_cations_1e14_per_cm2": {"Cs": 3.63, "Nb": 3.63}, "method": "Learned potentials made this structure. NEP89 quenched the two films, and PET-MAD relaxed them, and then, with every mass set to 25 u, melted the middle of the stack at 5000 K, held it at 3200 K for 4.5 ps, cooled it to 1400 K in 9 ps and then to 100 K, and relaxed it. r²SCAN at 500 eV (PAW, Γ point, dipole correction) then relaxed it for up to 12 steps, towards 0.12 eV/Å. Atoms tagged 0 stayed where the potentials put them, and those tagged 2 moved as one body. The undoped stacks' and crystalline oxides' values were calculated beforehand in the DFT code, with the same PAW files. A threshold shift is the vacuum step of a blank, which is the same stack with a layer of HfO₂, less this stack's.", "check_against_measurements": "This method missed its check: for six elements, differences between mean shifts were 0.32 V off, where 0.25 was allowed and predicting no change gives 0.44. That supports a large change's direction, and not its size. The other quantities are unchecked. No measured shift was compared for Cs. No measured shift was compared for Nb.", "limits": "There is no silicon channel, gate metal or fixed charge, and the layer was put at the interface by hand. The potentials have no explicit long-range electrostatics. PET-MAD's energies favour large dipoles more than r²SCAN's do, so it probably exaggerates differences between layers. The slab's free faces can set its gap. The melt's height is fixed by an assumed volume for each oxide, which the added thickness mostly repeats.", "note": "This is one small glass. Its step scatters from glass to glass by 0.6 to 1.2 V, depending on the layer, so only the mean of many is a prediction. A state's shares are as the DFT code divides it among the atoms, and another division would give other shares.", "zero_of_the_shifts": "The blank only adds HfO₂ to HfO₂, which should shift nothing, yet its vacuum step lies 0.26 ± 0.05 V from that of the stack with no layer, for an unknown cause. So the zero of these shifts is unsure by about that much, and those from the blank were mostly more negative than the measured ones.", "threshold_shift_of_all_cells_V": {"mean": -1.12, "standard_error": 0.103, "cells": 126, "mean_from_the_stack_with_no_layer": -0.86}, "r2SCAN": {"vacuum_step_hafnia_less_silica_eV": 0.948, "slab_gap_eV": 1.96, "highest_filled_state_shares": {"Si": 0.0, "O": 0.94, "Hf": 0.06, "Cs": 0.0, "Nb": 0.0}, "lowest_empty_state_shares": {"Si": 0.02, "O": 0.31, "Hf": 0.0, "Cs": 0.0, "Nb": 0.66}, "threshold_shift_V": -2.88, "largest_force_left_eV_per_angstrom": 0.064, "dopants": {"Cs": {"effective_coordination_number": 4.47, "oxygen_bond_angstrom": 3.038, "share_of_its_oxygens_on_Si": 0.35, "share_of_its_oxygens_on_Hf": 0.6}, "Nb": {"effective_coordination_number": 4.86, "oxygen_bond_angstrom": 1.924, "share_of_its_oxygens_on_Si": 0.21, "share_of_its_oxygens_on_Hf": 0.68}}, "Si_O_Si_bridges": 46, "oxygens_on_one_Si": 4, "O_O_bonds": 0}, "structure_from_the_learned_potentials": {"cell_angstrom": [10.5, 10.5, 30.0], "elements": "Si O O O O Si Si O O O Si O Si O O Si Si O Si Si O O O O O O O Si O O Si O O O O O O O Si O Si Si O O Si O Si O O O O Si O O O O Si O O O Si O O Si O O Si O O Si Si Si O Hf Hf O O O O O O O O Hf O Hf O O O O O Hf O Hf O Hf O O O O O Hf Hf O O Hf Hf O O O O O Hf Hf O O O O Hf Hf O O O O Hf Hf O O O O Hf Hf O O Hf Hf O Hf Hf O O O Hf O Cs Nb O O O Nb Cs O O Cs O O O Cs O O O Nb O Nb", "tags": "00000101101101110010101010110010110000110110010101101101111000011010010022122212111111222121212112212111221211122211112212211211122222211221221111111111111111111111", "positions_angstrom": [[2.89, 8.423, 5.709], [7.888, 6.806, 6.057], [8.286, 2.009, 7.036], [9.665, 8.575, 5.561], [4.387, 8.602, 5.134], [9.324, 2.029, 12.111], [6.776, 9.222, 8.591], [4.176, 3.566, 9.534], [1.044, 4.991, 12.964], [8.072, 8.752, 7.727], [0.379, 8.466, 10.505], [2.882, 6.38, 11.442], [1.938, 3.24, 6.776], [7.144, 10.497, 9.522], [9.159, 8.72, 14.047], [9.149, 6.073, 9.754], [1.843, 8.073, 8.25], [3.144, 2.26, 6.297], [9.236, 7.708, 12.807], [1.388, 6.0, 6.251], [5.745, 1.95, 10.512], [4.971, 0.527, 5.544], [3.912, 7.692, 13.58], [1.742, 9.541, 5.352], [9.771, 7.577, 9.731], [8.966, 5.626, 8.246], [10.061, 5.163, 10.764], [10.02, 4.921, 12.382], [0.643, 9.047, 7.709], [0.4, 2.81, 6.472], [0.602, 1.059, 9.941], [2.182, 4.626, 6.013], [7.915, 8.102, 11.895], [9.324, 3.522, 12.781], [7.006, 9.18, 5.299], [5.868, 2.868, 5.988], [1.496, 6.551, 7.782], [10.315, 5.756, 5.954], [4.136, 6.548, 12.515], [6.634, 0.194, 12.269], [8.16, 8.385, 6.132], [6.931, 0.909, 10.843], [8.195, 1.897, 10.975], [10.125, 0.452, 6.081], [8.85, 5.644, 6.622], [2.2, 1.454, 9.826], [0.329, 9.528, 6.171], [1.848, 8.199, 9.85], [4.987, 1.571, 8.048], [0.193, 1.941, 11.246], [3.769, 4.978, 13.102], [9.874, 1.693, 7.053], [0.225, 10.063, 10.434], [7.675, 6.014, 10.424], [2.157, 7.042, 5.274], [6.304, 8.123, 9.706], [6.821, 7.265, 10.97], [2.225, 3.742, 11.095], [0.166, 8.033, 12.059], [5.635, 9.435, 7.464], [4.702, 1.822, 6.455], [6.578, 3.609, 8.35], [3.113, 8.473, 7.326], [2.426, 4.957, 12.11], [9.118, 0.874, 13.196], [1.97, 3.516, 8.361], [2.662, 3.038, 9.715], [10.328, 1.296, 8.538], [8.047, 4.34, 6.158], [5.454, 2.701, 9.11], [7.188, 3.207, 6.88], [5.518, 9.542, 5.85], [3.497, 2.193, 23.038], [10.496, 0.722, 24.432], [1.65, 7.589, 19.473], [6.992, 2.192, 23.043], [5.241, 4.68, 24.808], [5.247, 7.121, 24.859], [5.158, 8.836, 21.238], [5.248, 9.929, 24.805], [8.736, 8.857, 21.202], [5.274, 0.929, 20.774], [3.223, 1.084, 19.143], [3.537, 10.283, 20.764], [10.352, 9.106, 19.295], [10.382, 4.932, 20.67], [10.493, 4.72, 22.851], [10.491, 7.444, 23.046], [0.002, 9.971, 22.847], [4.84, 1.618, 17.255], [1.749, 9.926, 24.802], [5.274, 7.598, 19.627], [3.494, 4.721, 22.853], [3.532, 5.02, 20.733], [10.494, 2.195, 23.045], [7.003, 4.838, 20.65], [1.868, 8.85, 21.056], [3.495, 7.441, 23.049], [8.742, 4.68, 24.807], [6.917, 6.465, 19.168], [6.999, 7.44, 23.04], [10.405, 10.435, 20.839], [8.684, 7.64, 19.46], [1.747, 0.978, 21.144], [1.749, 1.868, 24.855], [3.497, 0.722, 24.43], [5.356, 2.295, 19.158], [8.74, 7.124, 24.866], [0.45, 1.04, 19.05], [6.966, 0.908, 18.802], [4.777, 6.71, 16.108], [3.501, 9.966, 22.848], [6.995, 5.974, 24.435], [8.743, 3.31, 23.334], [6.628, 3.766, 18.976], [1.88, 0.695, 16.775], [1.637, 8.626, 17.605], [5.232, 6.115, 21.006], [6.994, 0.724, 24.434], [8.744, 8.56, 23.331], [6.942, 8.992, 19.334], [1.742, 4.676, 24.807], [8.748, 9.933, 24.799], [1.697, 6.026, 20.899], [7.467, 9.937, 17.432], [1.744, 8.557, 23.331], [5.221, 3.579, 21.159], [8.72, 6.108, 20.835], [3.921, 9.19, 19.03], [5.242, 1.873, 24.861], [5.244, 3.312, 23.333], [5.248, 8.558, 23.332], [1.738, 7.118, 24.861], [6.995, 9.97, 22.85], [10.49, 5.972, 24.437], [7.084, 10.431, 20.753], [8.744, 3.687, 21.196], [1.745, 3.31, 23.331], [3.492, 5.972, 24.438], [3.4, 3.588, 19.209], [8.742, 1.873, 24.86], [6.996, 4.718, 22.852], [3.77, 10.464, 17.372], [6.469, 8.597, 14.234], [7.639, 5.437, 16.557], [7.679, 10.025, 13.831], [3.472, 6.584, 19.182], [5.618, 9.317, 16.857], [8.384, 8.182, 17.49], [1.812, 2.438, 19.711], [2.183, 5.17, 16.714], [0.523, 3.681, 19.101], [5.584, 6.679, 11.812], [1.369, 10.267, 13.824], [3.541, 9.601, 15.494], [10.473, 6.497, 19.081], [7.28, 0.387, 15.328], [5.008, 2.3, 14.425], [9.203, 6.12, 13.137], [9.444, 10.474, 16.777], [1.803, 3.55, 21.262], [0.53, 10.217, 17.643], [8.763, 0.934, 20.924], [4.869, 8.277, 15.282]]}, "structure_after_r2SCAN": {"cell_angstrom": [10.5, 10.5, 30.0], "elements": "Si O O O O Si Si O O O Si O Si O O Si Si O Si Si O O O O O O O Si O O Si O O O O O O O Si O Si Si O O Si O Si O O O O Si O O O O Si O O O Si O O Si O O Si O O Si Si Si O Hf Hf O O O O O O O O Hf O Hf O O O O O Hf O Hf O Hf O O O O O Hf Hf O O Hf Hf O O O O O Hf Hf O O O O Hf Hf O O O O Hf Hf O O O O Hf Hf O O Hf Hf O Hf Hf O O O Hf O Cs Nb O O O Nb Cs O O Cs O O O Cs O O O Nb O Nb", "tags": "00000101101101110010101010110010110000110110010101101101111000011010010022122212111111222121212112212111221211122211112212211211122222211221221111111111111111111111", "positions_angstrom": [[2.89, 8.423, 5.709], [7.888, 6.806, 6.057], [8.286, 2.009, 7.036], [9.665, 8.575, 5.561], [4.387, 8.602, 5.134], [9.325, 2.114, 12.065], [6.776, 9.222, 8.591], [4.182, 3.592, 9.493], [1.058, 5.059, 12.935], [8.072, 8.752, 7.727], [0.373, 8.507, 10.498], [2.893, 6.49, 11.45], [1.938, 3.24, 6.776], [7.162, 10.514, 9.49], [9.157, 8.817, 14.033], [9.146, 6.121, 9.748], [1.843, 8.073, 8.25], [3.144, 2.26, 6.297], [9.235, 7.792, 12.813], [1.388, 6.0, 6.251], [5.748, 1.954, 10.488], [4.971, 0.527, 5.544], [3.93, 7.862, 13.576], [1.742, 9.541, 5.352], [9.76, 7.63, 9.705], [8.966, 5.626, 8.246], [10.084, 5.231, 10.742], [10.035, 5.004, 12.365], [0.643, 9.047, 7.709], [0.4, 2.81, 6.472], [0.615, 1.1, 9.945], [2.182, 4.626, 6.013], [7.929, 8.144, 11.869], [9.313, 3.609, 12.726], [7.006, 9.18, 5.299], [5.868, 2.868, 5.988], [1.496, 6.551, 7.782], [10.315, 5.756, 5.954], [4.132, 6.689, 12.551], [6.681, 0.232, 12.224], [8.16, 8.385, 6.132], [6.963, 0.943, 10.812], [8.21, 1.962, 10.909], [10.125, 0.452, 6.081], [8.85, 5.644, 6.622], [2.216, 1.493, 9.837], [0.329, 9.528, 6.171], [1.839, 8.224, 9.839], [4.987, 1.571, 8.048], [0.199, 2.025, 11.205], [3.773, 5.11, 13.127], [9.874, 1.693, 7.053], [0.239, 10.105, 10.428], [7.675, 6.052, 10.417], [2.157, 7.042, 5.274], [6.297, 8.136, 9.7], [6.821, 7.3, 10.984], [2.288, 3.828, 11.098], [0.162, 8.079, 12.044], [5.635, 9.435, 7.464], [4.702, 1.822, 6.455], [6.578, 3.609, 8.35], [3.113, 8.473, 7.326], [2.459, 5.06, 12.113], [9.128, 0.979, 13.161], [1.97, 3.516, 8.361], [2.672, 3.078, 9.729], [10.328, 1.296, 8.538], [8.047, 4.34, 6.158], [5.452, 2.709, 9.107], [7.188, 3.207, 6.88], [5.518, 9.542, 5.85], [3.505, 2.681, 23.044], [10.504, 1.211, 24.437], [1.666, 8.014, 19.504], [7.0, 2.681, 23.048], [5.25, 5.168, 24.813], [5.256, 7.609, 24.864], [5.175, 9.301, 21.233], [5.256, 10.418, 24.81], [8.743, 9.331, 21.197], [5.272, 1.379, 20.756], [3.183, 1.463, 19.107], [3.544, 10.72, 20.769], [10.347, 9.541, 19.287], [10.392, 5.378, 20.682], [10.502, 5.209, 22.856], [10.499, 7.932, 23.051], [0.01, 10.46, 22.852], [4.821, 1.956, 17.222], [1.757, 10.415, 24.807], [5.286, 8.017, 19.652], [3.502, 5.209, 22.858], [3.55, 5.446, 20.742], [10.503, 2.683, 23.05], [7.011, 5.269, 20.661], [1.874, 9.319, 21.046], [3.503, 7.93, 23.054], [8.751, 5.168, 24.812], [6.935, 6.874, 19.188], [7.007, 7.928, 23.045], [10.397, 10.885, 20.841], [8.7, 8.065, 19.496], [1.746, 1.455, 21.15], [1.757, 2.357, 24.86], [3.506, 1.211, 24.435], [5.35, 2.703, 19.152], [8.749, 7.613, 24.871], [0.461, 1.466, 19.027], [6.948, 1.303, 18.763], [4.761, 6.949, 16.118], [3.509, 10.455, 22.853], [7.003, 6.462, 24.44], [8.751, 3.798, 23.339], [6.612, 4.177, 18.964], [1.873, 1.042, 16.718], [1.655, 9.048, 17.62], [5.241, 6.563, 21.03], [7.002, 1.213, 24.439], [8.752, 9.048, 23.336], [6.966, 9.406, 19.336], [1.75, 5.165, 24.812], [8.757, 10.421, 24.804], [1.711, 6.487, 20.908], [7.455, 10.299, 17.44], [1.752, 9.046, 23.336], [5.224, 4.035, 21.147], [8.734, 6.571, 20.867], [3.943, 9.598, 19.036], [5.251, 2.361, 24.866], [5.252, 3.8, 23.338], [5.256, 9.046, 23.337], [1.747, 7.607, 24.866], [7.003, 10.458, 22.855], [10.498, 6.461, 24.442], [7.091, 10.865, 20.759], [8.754, 4.15, 21.178], [1.754, 3.799, 23.336], [3.5, 6.46, 24.443], [3.417, 3.981, 19.202], [8.751, 2.361, 24.866], [7.004, 5.206, 22.857], [3.737, 10.809, 17.366], [6.463, 8.765, 14.222], [7.708, 5.809, 16.675], [7.681, 10.15, 13.838], [3.489, 6.995, 19.192], [5.622, 9.598, 16.836], [8.393, 8.561, 17.491], [1.813, 2.859, 19.721], [2.188, 5.535, 16.811], [0.537, 4.106, 19.102], [5.59, 6.733, 11.837], [1.377, 10.381, 13.895], [3.521, 9.822, 15.502], [10.484, 6.921, 19.092], [7.256, 0.596, 15.272], [5.449, 2.936, 14.688], [9.216, 6.195, 13.127], [9.422, 10.888, 16.76], [1.818, 4.017, 21.256], [0.506, 10.623, 17.645], [8.76, 1.388, 20.886], [4.861, 8.529, 15.325]]}, "run_times": ["melt and quench of 2 cells with the learned potential PET-MAD, 64 runs (164 atoms): 2,175 to 7,073 s each on 4 vCPUs (AMD EPYC, Intel Xeon).", "r²SCAN relaxation, 127 runs (164 atoms): 113 to 1,420 s each on 16 vCPUs (AMD EPYC, Intel Xeon).", "HSE06 single point, 4 runs (164 atoms): 481 to 994 s each on 16 vCPUs (AMD EPYC, Intel Xeon)."]}